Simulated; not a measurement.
{"formula": "PbSnTe2", "space_group": "R3m", "property": "point defect", "of": {"defect": "interstitial Te"}, "method": {"name": "HSE06 supercell at one k-point, with the atoms held where r²SCAN+rVV10 left them after a search in PBEsol, and corrected for its size", "program": "VASP 6.6.1, with our DFT code for the band gap and the permittivities, and pydefect 0.10.1 for the correction", "known_error": "This sort of defect wasn't checked systematically, but donors' levels deeper than 0.1 eV were 0.3 eV from measured ones on average, and anion vacancies' 0.5 eV."}, "notes": ["Charges from 0 to −2 were calculated, in a supercell of 48 atoms whose images lie 12.2 Å apart. There, at one mean-value k-point, away from Γ, VASP relaxed nine defect structures with PBEsol, and then, with r²SCAN+rVV10, the best at each charge that the defect held. A relaxation stops, often at its first step in the second functional, once it is predicted to gain under 4 meV more in the first or 8 meV in the second, and that gain is counted. One that runs out of steps may have up to 50 meV left. The size correction (after Kumagai and Oba) uses a static permittivity of 37 to 45 by axis.", "Only its likeliest places were calculated, so a lower one may have been missed. Only the nearest neighbours are listed, so longer bonds may be left out.", "The remaining notes are on the crystal's structure and ground state.", "Without spin–orbit coupling, the gap in r²SCAN+rVV10 of a compound of Pb, Bi or Po can be far wider than the real one, as it is in PbTe and Bi₂Te₃.", "With spin–orbit coupling a gap in r²SCAN+rVV10 is usually too narrow, so it needn't be nearer the real one than the gap without."], "caution": "Some of these results are doubtful; see the notes after them.", "values": {"host_band_gap_eV": 0.53, "stable_charges": [0], "further_charges_may_be_stable": true, "transition_levels": []}, "structure": {"cell": {"a": 4.42, "c": 24.235}, "sites": [["Pb", "3a", 0, 0, 0], ["Sn", "3a", 0, 0, 0.172], ["Te", "3a", 0, 0, 0.5937], ["Te", "3a", 0, 0, 0.7713]], "relaxed_in": "r²SCAN+rVV10", "starting_structure": "a calculated one from the Alexandria database"}, "ground_state": {"method": "r²SCAN+rVV10", "program": "our DFT code", "energy_above_hull_meV_per_atom": 58, "magnetic_order": "none"}, "notes_on_the_results": {"notes": ["VASP then ran HSE06 on two of the defect's structures and on the perfect cell, with the atoms held. Those are the states that were stable in r²SCAN or might become so, and the hybrid hasn't tested any other charge. The valence-band top is the perfect cell's highest level, moved by r²SCAN's step from its k-point to the true top, and the gap of 0.5 eV is HSE06's by our DFT code. Spin–orbit coupling is left out, and may narrow that gap by up to about 1 eV.", "The defect is neutral at every Fermi level, with no level found in the gap. No positive state was found to be stable in the gap. No negative state was found to be stable in the gap (though the crossing (0/−2) lies only 0.21 eV inside the conduction band).", "Counting from the valence-band top, the study from r²SCAN+rVV10's energies, in the same gap, has no level in the gap.", "At a charge of 0, it has 2 Te at 2.80 to 3.25 Å, 2 Sn at 2.98 to 3.39 Å and 1 Pb at 3.05 Å, and one Te atom has moved 1.5 Å away from it.", "No run was made at a positive charge, since the search stops where PBEsol shows no level of the defect's own for more holes, so such a state isn't ruled out. Not every starting structure settled in the search for a distortion that traps a hole at a charge of −2, so a lower state at a charge of −1 may have been missed.", "The remaining notes are on the crystal's structure and ground state.", "Another structure of this formula, one from the Materials Project in space group R-3m, lies 53 meV per atom below the crystal."]}, "run_times": {"this_property": ["Our DFT code, r²SCAN single point, 2 runs (4 atoms): 5 s (75 k-points) and 8 s (338 k-points) on 4 vCPUs (AMD EPYC).", "Our DFT code, r²SCAN single point with band energies, 5 runs (4 atoms, 196 k-points): from 5 s (bands at 4 k-points) to 13 s (bands at 99 k-points) on 4 vCPUs (AMD EPYC), summing to 41 s.", "Our DFT code, HSE06 single point with band energies (4 atoms, 108 k-points, bands at 9 k-points): 86 s on 16 vCPUs (AMD EPYC).", "Our DFT code, r²SCAN DFPT Γ-point phonons, permittivity and Born charges with their ground state (4 atoms, 196 k-points, 784-point k-mesh for the density and further k-points of its own for the field's response): 44 s on 16 vCPUs (AMD EPYC).", "pydefect, finite-size charge corrections, 6 runs: 2 to 4 s each on 4 vCPUs (AMD EPYC), summing to 16 s.", "Its runs, timed or not, include those on the perfect crystal, and the semilocal search for the defect's structures."]}}